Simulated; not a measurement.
{"formula": "Ba3Lu2UO9", "space_group": "P-3m1", "property": "electric field gradients and quadrupole couplings", "method": {"name": "r²SCAN", "program": "dft", "known_error": "In our tests on 74 crystals, 83 quadrupole couplings of various elements lay typically 10% from the measured ones, and within 25% four times in five, though small ones can be far off."}, "notes": ["The gradients are for atoms at rest. Vzz is the tensor's principal value of largest size. A coupling is the size of eQVzz/h, for the isotope's tabulated quadrupole moment Q (Stone, IAEA, INDC(NDS)-0833, 2021). A site's number counts its element's sites in the structure's order. The gradients are calculated with harder PAW data than usual, which can change the gradients at elements other than U by about a tenth.", "Spin–orbit coupling is left out, which can move the gradients at and beside Lu and U. In our tests it moved some heavy elements' by next to nothing, and Bi's in Bi₂Se₃ by over half.", "The remaining notes are on the crystal's structure and ground state.", "Where empty 5f levels set the gap, that in r²SCAN can be far narrower than a hybrid functional's, and we haven't tested it against measurement.", "With spin–orbit coupling a gap in r²SCAN is usually too narrow, so it needn't be nearer the real one than the gap without."], "structure": {"cell": {"a": 6.091, "c": 7.496}, "sites": [["Ba", "1a", 0, 0, 0], ["Ba", "2d", "1/3", "2/3", 0.3074], ["Lu", "2d", "1/3", "2/3", 0.8394], ["U", "1b", 0, 0, 0.5], ["O", "3e", 0.5, 0, 0], ["O", "6i", 0.1608, 0.8392, 0.6607]], "relaxed_in": "r²SCAN", "starting_structure": "a guess, made by putting other elements into another crystal's structure, and relaxing or resizing it with learned potentials"}, "values": {"sites": {"Ba1": {"Vzz_1e21_V_per_m2": 4.22, "asymmetry": 0.0, "isotope": "137Ba", "quadrupole_coupling_size_MHz": 24.1, "highest_NQR_line_MHz": 12.1}, "Ba2": {"Vzz_1e21_V_per_m2": -2.0, "asymmetry": 0.0, "isotope": "137Ba", "quadrupole_coupling_size_MHz": 11.4, "highest_NQR_line_MHz": 5.71}, "Lu": {"Vzz_1e21_V_per_m2": 0.76, "asymmetry": 0.0, "isotope": "175Lu", "quadrupole_coupling_size_MHz": 64.1, "highest_NQR_line_MHz": 13.7}, "U": {"Vzz_1e21_V_per_m2": -1.09, "asymmetry": 0.0, "Vzz_axis": "along c"}, "O1": {"Vzz_1e21_V_per_m2": -2.53, "asymmetry": 0.02, "isotope": "17O", "quadrupole_coupling_size_MHz": 1.56, "highest_NQR_line_MHz": 0.469}, "O2": {"Vzz_1e21_V_per_m2": 0.121, "asymmetry": 0.71, "isotope": "17O", "quadrupole_coupling_size_MHz": 0.075, "highest_NQR_line_MHz": 0.021}}}, "ground_state": {"method": "r²SCAN", "program": "dft", "energy_above_hull_meV_per_atom": 0, "magnetic_order": "none"}, "run_times": {"this_property": ["r²SCAN single point with electric field gradients (15 atoms, 144 k-points, 800 eV cutoff): 75 s on 4 vCPUs (Intel Xeon)."]}}